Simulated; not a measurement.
{"subject": "Diffusion of one Fe adatom on Os(0001)", "series": ["Adatoms on Os(0001), in which the adatom changes", "Fe adatoms on metals' close-packed faces, in which the substrate's metal changes"], "substrate": "The cell has Os₆₄ and one adatom, in 10.92 × 10.92 Å at 60°, and is 22.0 Å high. It was cut from the hcp crystal (a = 2.731 Å in r²SCAN+rVV10, and r²SCAN+rVV10's c/a of 1.578), with close-packed rows along x, and its lowest 32 atoms are held. The clean slab was relaxed in each semilocal method, also from one random shake, which found nothing lower by over 0.02 eV. No other reconstruction was tried, whatever the real face does.", "method": {"r²SCAN+rVV10": "Plane-wave PAW in the DFT code, with a cutoff of 570 eV (the middle of a smooth one), 3 × 3 k-points centred on Γ, Gaussian smearing of 0.15 eV extrapolated to zero, and a dipole correction. Spin is collinear, with a free moment. Each site and saddle is converged to 0.03 eV/Å on DFT's own forces, and each saddle's DFT curvature along its path is negative or nearly zero, unless a doubt says otherwise. Forces had an SCF tolerance of 1e-6 eV an atom, which is looser than the default. Each energy had the default, and the program's search for lower electronic states.", "PBEsol": "Converged in the same way at its own lattice constant (-0.1%), with a cutoff of 420 eV. Its points began at r²SCAN+rVV10's, and it had no search of its own for other sites or paths.", "RPBE": "Converged in the same way at its own lattice constant (+1.2%), with a cutoff of 420 eV. Its points began at r²SCAN+rVV10's, and it had no search of its own for other sites or paths.", "search": "The learned potential PET-OMat-S v1.0.0, corrected to this case's 12 r²SCAN+rVV10 points, proposed the structures. From 6 unlike places it found 2 sites and traced 2 paths between sites, and 4 exchanges with one surface atom, of which DFT followed the lowest if it came within about 0.6 eV of the hops. Every energy here is DFT's, but which sites a saddle joins, and the stability of each point in other directions, rest on that corrected potential. An exchange that DFT didn't follow can still end far below the adatom's lowest site.", "left_out": "The energies have no zero-point or thermal part, and no spin–orbit coupling. The cell is neutral, and the surface has no defects but those named."}, "known_errors": ["Against 87 measured barriers on flat faces, mostly of metals, r²SCAN+rVV10's median error is 26% (0.08 eV), more often too high than too low, which misses our mark of 20%. Between cases that share an adatom or a substrate and differ by over 0.1 eV, it has the right order in 169 of 186 pairs, with a mean error of 47% of the mean difference. The measurements have errors too, and those of different laboratories sometimes differ severalfold. On the 67 that all three have, the median errors are 25% in r²SCAN+rVV10, 26% in PBEsol and 19% in RPBE.", "Against 26 measured adsorption energies of metal atoms, nearly all on metals, r²SCAN+rVV10's median error is 26% (0.53 eV; always guessing the measured median gives 15%), and it binds too strongly in 21. That misses our mark of 10%.", "A harder search from other starts, begun on another potential, was made for 24 random cases of this sort. It changed none of 31 barriers by over 0.03 eV, and 2 more had a value in only one of the searches. Rearranged structures are only met by chance, and it met one over 0.1 eV below the usual search's lowest in 1 of those cases. In one its lowest site was 1.6 eV (20%) higher.", "In 15 random cases on flat metals, two more layers with a finer k-mesh and more vacuum changed barriers by a mean of 0.01 eV (2% of their mean size) and at most 0.03 eV, and adsorption energies by a mean of 0.04 eV (1% or less of their mean size) and at most 0.14 eV. In 1 case the larger cell gave no barrier. In one more the two cells' lowest sites were unlike structures, 2.8 eV apart.", "In 11 random cases on flat metals, a wider cell changed barriers by a mean of 0.01 eV (3% of their mean size) and at most 0.07 eV, and adsorption energies by a mean of 0.04 eV (1% of their mean size) and at most 0.11 eV. In one more the two cells' lowest sites were unlike structures, 1.1 eV apart."], "meanings": "An adsorption energy is from the clean slab and the free atom, and is negative where the atom binds. A barrier for hopping is the highest saddle on the lowest route that was found from the adatom's lowest site to a copy of it, less that site's energy. A structure counts as rearranged, and not as a site, if an atom of the slab has left its place, or if the adatom lies over 2 Å below where it would touch the slab from above (by covalent radii).", "energies_eV": {"barrier for hopping, in the easiest direction": {"r²SCAN+rVV10": 0.29, "PBEsol": 0.346, "RPBE": 0.287}, "adsorption energy": {"r²SCAN+rVV10": -4.672, "PBEsol": -5.145, "RPBE": -4.03}}, "agreement_between_methods": ["The barrier for hopping spans 0.059 eV among these 3 methods, or 19% of their mean size.", "The adsorption energy spans 1.115 eV among these 3 methods, or 24% of their mean size.", "They agree on the sign of each energy that more than one of them gives."], "rates_per_second": {"about": "At 25, 100, 250 and 400 °C, for crossing one copy of that saddle from the site that its barrier counts from, by transition-state theory with no tunnelling or recrossing. Every method takes r²SCAN+rVV10's prefactors, which treat the adatom alone, on a held slab, as a quantum harmonic oscillator. The prefactors haven't been checked against measurements, and an error of 0.1 eV in a barrier changes a rate 49-fold at 25 °C and 5.6-fold at 400 °C.", "hopping, in the easiest direction": {"prefactor": "3.0e12, 3.0e12, 3.0e12, 3.0e12 (from vibrations of 3.8, 3.8 and 7.0 THz at the site, and 4.7 and 7.0 THz across the saddle)", "r²SCAN+rVV10": "3.8e7, 3.6e8, 4.8e9, 2.0e10", "PBEsol": "4.3e6, 6.4e7, 1.4e9, 7.7e9", "RPBE": "4.2e7, 4.0e8, 5.2e9, 2.1e10", "fastest_over_slowest": "9.9, 6.3, 3.7, 2.8"}}, "routes_in_r²SCAN+rVV10": {"barrier for hopping, in the easiest direction": "Routes of this height span the whole plane. On the corrected potential one of them has 2 moves, of 1.6 and 1.6 Å, and advances by (1.4, 2.4) Å."}, "sites_and_saddles_in_r²SCAN+rVV10": {"lowest site": {"place": "an hcp hollow (above an atom of the second layer)", "nearest_neighbours_A": "3 Os at 2.45", "height_over_the_clean_slab's_outermost_atom_A": 1.85, "most_displaced_atom_of_the_slab": "Os, by 0.08 Å", "adatom's_Bader_charge_e": 0.47, "adatom's_Hirshfeld_moment_muB": 3.33, "cell's_moment_muB": 3.29, "change_in_the_work_function_eV": -0.64, "atoms_around_the_adatom_A": "Fe 0.00 0.00 0.00; Os 1.43 -0.83 -1.81; Os 0.00 1.65 -1.81; Os -1.43 -0.82 -1.81; Os 2.74 1.58 -1.84; Os -2.74 1.58 -1.84; Os 0.00 -3.17 -1.84; Os 0.00 0.00 -3.93"}, "saddle of the hop": {"energy_over_the_lowest_site_eV": 0.29, "place": "a bridge", "nearest_neighbours_A": "2 Os at 2.39", "height_over_the_clean_slab's_outermost_atom_A": 1.92, "most_displaced_atom_of_the_slab": "Os, by 0.08 Å", "adatom's_Bader_charge_e": 0.48, "adatom's_Hirshfeld_moment_muB": 3.33, "cell's_moment_muB": 3.18, "change_in_the_work_function_eV": -0.69, "adatom's_rough_share_of_the_motion_along_the_path": 0.98, "atoms_around_the_adatom_A": "Fe 0.00 0.00 0.00; Os -1.44 0.11 -1.91; Os 1.44 0.11 -1.91; Os 0.00 -2.22 -1.87; Os 0.00 2.48 -1.88; Os 2.74 -2.26 -1.92; Os -2.74 -2.26 -1.92; Os 0.00 0.91 -4.01; Os 2.74 2.50 -1.92; Os -2.74 2.50 -1.92"}, "other site 1": {"energy_over_the_lowest_site_eV": 0.174, "place": "an fcc hollow (above no atom of the second layer)", "nearest_neighbours_A": "3 Os at 2.48", "height_over_the_clean_slab's_outermost_atom_A": 1.91, "most_displaced_atom_of_the_slab": "Os, by 0.05 Å", "adatom's_Bader_charge_e": 0.49, "adatom's_Hirshfeld_moment_muB": 3.35, "cell's_moment_muB": 3.17, "change_in_the_work_function_eV": -0.69, "atoms_around_the_adatom_A": "Fe 0.00 0.00 0.00; Os 0.00 -1.62 -1.88; Os 1.40 0.81 -1.88; Os -1.40 0.81 -1.88; Os -2.74 -1.58 -1.91; Os 2.74 -1.58 -1.91; Os 0.00 3.17 -1.91"}}, "clean_surface": {"work_function_eV": {"r²SCAN+rVV10": 5.48, "PBEsol": 5.47, "RPBE": 5.2}, "top_layer's_d_band_centre_from_the_Fermi_level_eV": {"r²SCAN+rVV10": {"Os": -1.7}}}, "free_atom": {"moment_muB": {"r²SCAN+rVV10": 4.0, "PBEsol": 4.0, "RPBE": 4.0}}, "run_times": ["r²SCAN+rVV10 relaxation of a bulk metal in the DFT code (2 atoms): 18 s on 8 vCPUs (AMD EPYC).", "r²SCAN+rVV10 relaxation of a clean slab (64 atoms): 483 s on 16 vCPUs (AMD EPYC).", "search for sites and paths on the learned potential PET-OMat-S v1.0.0 (65 atoms): 115 s on 8 vCPUs (AMD EPYC).", "r²SCAN+rVV10 single points that steer the search in the DFT code, 3 runs (65 atoms): 15 to 22 s each on one H100.", "search for sites and paths on the learned potential PET-OMat-S v1.0.0, corrected to the DFT points so far, 2 runs (65 atoms): 135 to 141 s each on 8 vCPUs (AMD EPYC).", "r²SCAN+rVV10 points that settle a minimum, and its search for lower states, in the DFT code, 2 runs (65 atoms): 43 to 44 s each on one H100.", "r²SCAN+rVV10 points that settle a saddle, and its search for lower states, in the DFT code (65 atoms): 47 s on one H100.", "r²SCAN+rVV10 single point of a clean slab, with the search for lower states, in the DFT code (64 atoms): 1,715 s on 16 vCPUs (Intel Xeon).", "r²SCAN+rVV10 states of a free atom in the DFT code (1 atoms): 213 s on 8 vCPUs (AMD EPYC).", "r²SCAN+rVV10 single points for the adatom's vibrations in the DFT code, 2 runs (65 atoms): 34 to 41 s each on one H100.", "PBEsol relaxation of a bulk metal in the DFT code (2 atoms): 9 s on 8 vCPUs (AMD EPYC).", "PBEsol relaxation of a clean slab, 2 runs (64 atoms): 23 to 319 s each on 16 vCPUs (AMD EPYC).", "PBEsol single point of a clean slab, with the search for lower states, in the DFT code (64 atoms): 318 s on 16 vCPUs (AMD EPYC).", "PBEsol states of a free atom in the DFT code (1 atoms): 20 s on 8 vCPUs (AMD EPYC).", "PBEsol points that settle a minimum, and its search for lower states, in the DFT code, 2 runs (65 atoms): 29 to 35 s each on one H100.", "PBEsol points that settle a saddle, and its search for lower states, in the DFT code (65 atoms): 49 s on one H100.", "RPBE relaxation of a bulk metal in the DFT code (2 atoms): 9 s on 8 vCPUs (AMD EPYC).", "RPBE relaxation of a clean slab, 2 runs (64 atoms): 32 to 323 s each on 16 vCPUs (AMD EPYC).", "RPBE single point of a clean slab, with the search for lower states, in the DFT code (64 atoms): 361 s on 16 vCPUs (AMD EPYC).", "RPBE states of a free atom in the DFT code (1 atoms): 76 s on 8 vCPUs (AMD EPYC).", "RPBE points that settle a minimum, and its search for lower states, in the DFT code, 2 runs (65 atoms): 24 to 28 s each on one H100.", "RPBE points that settle a saddle, and its search for lower states, in the DFT code (65 atoms): 43 s on one H100."]}